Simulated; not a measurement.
{"formula": "Zn2V2O7", "space_group": "C2/c", "property": "electronic permittivity and Born charges", "method": {"name": "HSE06 perturbation theory, with the ions held, on the structure from r²SCAN", "program": "dft", "known_error": "In our tests of HSE06 on 19 crystals without moments, the electronic permittivity was typically 2% from the measured one, and at worst 35% too low."}, "notes": ["The indices and the reflectance, at normal incidence, hold well below the gap and above the vibrations, and the polarisability is by Clausius and Mossotti's relation. A single permittivity is a mean over directions, and the single index and the reflectance follow from the mean electronic permittivity. The principal indices are listed lowest first, and the birefringence is their spread.", "Tensors have x along a and y in the plane of a and b, and a Born tensor is that of the atom at its site's listed position, with a row for each direction of the field. An element's sites are numbered in the structure's order.", "The structure's stability wasn't tested in HSE06.", "The remaining notes are on the crystal's structure and ground state.", "In our tests on thirteen oxides of pentavalent V, the gap in r²SCAN was from 13% narrower than the measured one to 30% wider, and more often wider."], "structure": {"cell": {"a": 7.466, "b": 8.264, "c": 10.099, "beta": 111.62}, "sites": [["Zn", "8f", 0.1774, 0.0744, 0.4792], ["V", "8f", 0.2439, 0.2546, 0.7937], ["O", "4e", 0, 0.6887, 0.25], ["O", "8f", 0.1108, 0.0962, 0.1048], ["O", "8f", 0.2151, 0.2704, 0.3617], ["O", "8f", 0.2162, 0.4167, 0.1143]], "relaxed_in": "r²SCAN", "starting_structure": "a calculated one from the Materials Project"}, "values": {"electronic_permittivity": 3.8, "refractive_index": 1.95, "principal_refractive_indices": [1.933, 1.937, 1.98], "birefringence": 0.047, "reflectance_below_the_gap": 0.104, "electronic_polarisability_Å3_per_formula_unit": 16.7, "electronic_permittivity_tensor": [[3.78, 0, -0.08], [0, 3.75, 0], [-0.08, 0, 3.88]], "born_charges_e": [{"site": "Zn", "mean": 2.68, "tensor": [[2.2, -0.04, -0.24], [-0.37, 2.83, -0.09], [-0.24, -0.06, 3.01]]}, {"site": "V", "mean": 4.43, "tensor": [[5.02, 0.09, 0.12], [0.5, 4.03, 0.04], [0.1, 0.17, 4.24]]}, {"site": "O1", "mean": -2.34, "tensor": [[-5.58, 0, -1.3], [0, -0.61, 0], [-1.24, 0, -0.83]]}, {"site": "O2", "mean": -2.13, "tensor": [[-1.81, -0.98, -0.94], [-0.93, -2.54, -1.35], [-0.65, -1.43, -2.06]]}, {"site": "O3", "mean": -2.1, "tensor": [[-1.72, -0.02, 1.45], [-0.03, -1.27, -0.25], [1.14, -0.32, -3.3]]}, {"site": "O4", "mean": -1.71, "tensor": [[-0.91, -0.24, 0.24], [-0.36, -2.74, 1.15], [0.28, 1.18, -1.48]]}]}, "ground_state": {"method": "r²SCAN", "program": "dft", "energy_above_hull_meV_per_atom": 0, "magnetic_order": "none"}, "run_times": {"this_property": ["HSE06 single point (22 atoms, 18 k-points): 74 s on 16 vCPUs (Intel Xeon).", "HSE06 DFPT permittivity and Born charges with their ground state (22 atoms, 18 k-points): 14 min on 16 vCPUs (AMD EPYC).", "Together these used 3.9 vCPU-hours."]}}